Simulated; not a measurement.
{"formula": "BeCdSi2As4", "space_group": "I-4", "property": "phonon spectrum", "method": {"name": "harmonic phonons by finite displacements in r²SCAN", "program": "The DFT code for the forces and phonopy 4.13 for the interpolation, with our own scripts for the force constants and sums", "known_error": "In our tests of r²SCAN on insulators without moments, the highest optical frequency at Γ, without any longitudinal shift, was typically 1.3% from the measured one (91 crystals) and the entropy at 298 K 1.2% (62), with nine in ten within about 6 and 4%, but one soft polar mode was 30% too low."}, "notes": ["The force constants are from frozen waves at 4 distinct wavevectors, on a superlattice that is at least 11 Å across.", "The LO–TO splitting is from Born charges and ε∞ found by perturbation theory with r²SCAN.", "The optical frequencies at Γ are without the shift of the longitudinal modes.", "The sums over the modes are given whether or not the crystal survives to each temperature, and leave out anharmonicity and thermal expansion.", "An instability between the calculated wavevectors could be missed, as could a weak one to a uniform strain.", "The Debye temperature is that of a Debye spectrum with the same mean frequency, and can lie far from the usual one, which rests on the sound waves.", "The dispersion's lines are in the reciprocal axes of the conventional cell, and run from Γ up to the wave that doubles the primitive cell. A point with * is interpolated, which is least sure for the lowest branches, and can make a real mode imaginary. At ζ = 0 the longitudinal modes have their shift for that direction.", "Wavevectors q are in the reciprocal axes of the conventional cell.", "The remaining notes are on the crystal's structure and ground state.", "The gap in r²SCAN is typically 20 to 30% too narrow, by our tests."], "values": {"has_imaginary_modes": false, "highest_frequency_cm-1": 478, "optical_frequencies_at_gamma_cm-1": [78, 78, 95, 147, 147, 161, 189, 205, 207, 207, 225, 231, 339, 366, 366, 389, 389, 407, 440, 440, 472], "highest_longitudinal_frequency_at_gamma_cm-1": 478, "frequencies_at_zone_boundary_cm-1": {"q = (1/2, 1/2, 0)": [56, 62, 64, 82, 87, 99, 123, 133, 179, 186, 203, 208, 214, 219, 236, 358, 375, 383, 388, 402, 411, 439, 451, 462], "q = (0, 0, 1)": [58, 58, 71, 94, 94, 114, 114, 129, 149, 160, 208, 208, 213, 226, 231, 341, 365, 365, 393, 393, 416, 464, 464, 477], "q = (1/2, 0, 1/2)": [63, 73, 77, 95, 112, 123, 138, 144, 152, 168, 182, 204, 208, 226, 232, 342, 367, 378, 393, 395, 400, 434, 447, 455]}, "dispersion_cm-1": {"(ζ, 0, 0)": {"ζ = 0": [0, 0, 0, 78, 79, 95, 147, 147, 161, 189, 205, 207, 209, 225, 231, 339, 366, 368, 389, 394, 407, 440, 457, 472], "ζ = 1/4*": [44, 48, 66, 82, 89, 102, 133, 146, 162, 184, 192, 206, 218, 223, 229, 338, 368, 371, 391, 395, 403, 441, 454, 456], "ζ = 1/2*": [62, 74, 77, 100, 114, 119, 132, 142, 153, 175, 181, 202, 206, 226, 232, 342, 368, 379, 394, 396, 400, 434, 445, 455], "ζ = 3/4*": [63, 67, 74, 102, 107, 116, 120, 131, 156, 168, 195, 203, 207, 225, 234, 340, 367, 372, 395, 398, 409, 452, 457, 462], "ζ = 1": [58, 58, 71, 94, 94, 114, 114, 129, 149, 160, 208, 208, 213, 226, 231, 341, 365, 365, 393, 393, 416, 464, 464, 477]}, "(ζ, ζ, 0)": {"ζ = 0": [0, 0, 0, 78, 79, 95, 147, 147, 161, 189, 205, 207, 209, 225, 231, 339, 366, 368, 389, 394, 407, 440, 457, 472], "ζ = 1/8*": [28, 35, 52, 79, 85, 98, 137, 146, 161, 188, 197, 208, 216, 222, 231, 339, 368, 369, 391, 395, 405, 441, 455, 463], "ζ = 1/4*": [50, 63, 74, 79, 100, 111, 121, 138, 153, 189, 197, 206, 213, 227, 229, 344, 370, 373, 395, 396, 404, 443, 450, 451], "ζ = 3/8*": [60, 65, 68, 81, 102, 105, 113, 135, 164, 193, 199, 202, 216, 222, 234, 354, 373, 380, 392, 400, 408, 442, 448, 455], "ζ = 1/2": [56, 62, 64, 82, 87, 99, 123, 133, 179, 186, 203, 208, 214, 219, 236, 358, 375, 383, 388, 402, 411, 439, 451, 462]}, "(0, 0, ζ)": {"ζ = 0": [0, 0, 0, 78, 78, 95, 147, 147, 161, 189, 205, 207, 207, 225, 235, 342, 366, 366, 389, 389, 415, 440, 440, 478], "ζ = 1/4*": [22, 22, 38, 80, 80, 95, 142, 142, 155, 194, 207, 208, 208, 219, 237, 342, 365, 365, 391, 391, 415, 443, 443, 478], "ζ = 1/2*": [42, 42, 66, 83, 83, 99, 132, 132, 143, 198, 206, 208, 208, 215, 237, 342, 364, 364, 394, 394, 416, 451, 451, 477], "ζ = 3/4*": [55, 55, 72, 89, 89, 121, 121, 124, 133, 180, 209, 209, 210, 221, 234, 342, 365, 365, 393, 393, 416, 460, 460, 477], "ζ = 1": [58, 58, 71, 94, 94, 114, 114, 129, 149, 160, 208, 208, 213, 226, 231, 341, 365, 365, 393, 393, 416, 464, 464, 477]}}, "density_of_states": {"bin_width_cm-1": 25, "percent_of_modes": [0, 1, 10, 8, 8, 7, 4, 9, 11, 5, 0, 0, 0, 3, 7, 11, 4, 6, 6, 0]}, "mean_frequency_cm-1": 242, "mean_frequency_by_element_cm-1": {"Be": 422, "Cd": 115, "Si": 337, "As": 180}, "debye_temperature_of_the_mean_frequency_K": 463, "widest_gap_cm-1": 100, "branch_groups": [{"branches": 15, "range_cm-1": [0, 238], "kinetic_energy_percent": {"As": 71, "Cd": 20}}, {"branches": 6, "range_cm-1": [338, 416], "kinetic_energy_percent": {"Si": 78, "As": 18}}, {"branches": 3, "range_cm-1": [434, 478], "kinetic_energy_percent": {"Be": 85}}], "zero_point_energy_meV_per_atom": 44.9, "vibrational_free_energy_meV_per_atom": {"50 K": 44, "100 K": 41, "200 K": 27, "298 K": 2, "600 K": -112, "1000 K": -322}, "vibrational_entropy_J_per_K_mol_atoms": {"50 K": 2.9, "100 K": 8.8, "200 K": 19.6, "298 K": 27.7, "600 K": 43.9, "1000 K": 56.4}, "isochoric_heat_capacity_J_per_K_mol_atoms": {"50 K": 5.6, "100 K": 11.9, "200 K": 18.9, "298 K": 21.8, "600 K": 24.1, "1000 K": 24.6}, "isochoric_specific_heat_at_298_K_J_per_g_K": 0.365, "mean_on_site_force_constant_N_per_m": {"Be": 98, "Cd": 118, "Si": 207, "As": 179}, "rms_displacement_along_one_axis_at_298_K_Å": {"Be": 0.102, "Cd": 0.105, "Si": 0.083, "As": 0.084}, "rms_displacement_along_one_axis_at_0_K_Å": {"Be": 0.071, "Cd": 0.042, "Si": 0.048, "As": 0.04}, "rms_displacement_by_axis_at_298_K_Å": {"Be": {"c": 0.101, "perpendicular to c": 0.103}, "Cd": {"c": 0.107, "perpendicular to c": 0.103}, "Si": {"c": 0.081, "perpendicular to c": 0.084}, "As": {"c": 0.084, "perpendicular to c": 0.084}}}, "structure": {"cell": {"a": 5.594, "c": 10.926}, "sites": [["Be", "2a", 0, 0, 0], ["Cd", "2c", 0, 0.5, 0.25], ["Si", "2b", 0, 0, 0.5], ["Si", "2d", 0, 0.5, 0.75], ["As", "8g", 0.2263, 0.262, 0.8851]], "relaxed_in": "r²SCAN", "starting_structure": "a calculated one from the Open Quantum Materials Database"}, "ground_state": {"method": "r²SCAN", "program": "dft", "energy_above_hull_meV_per_atom": 44, "magnetic_order": "none"}, "notes_on_the_results": {"notes": ["The zone's boundary is listed only where a wave doubles the cell. The softest mode there has 58% of its kinetic energy on Cd and 38% on As, and moves the atoms mostly perpendicular to c. Cd moves furthest."]}, "run_times": {"this_property": ["r²SCAN single point, 15 runs (8 atoms, 128 k-points): 14 to 26 s each on 4 vCPUs (AMD EPYC), summing to 5.6 min.", "r²SCAN single point, 44 runs (16 atoms, 64 k-points): 12 to 32 s each on 16 vCPUs, summing to 14 min.", "r²SCAN DFPT permittivity and Born charges with their ground state (8 atoms, 5×5×5 k-mesh, further k-points of its own for the field's response): 16 s on 16 vCPUs (AMD EPYC).", "phonopy, phonon spectrum and thermal properties from given force constants (8 atoms): 3 s on 4 vCPUs (Intel Xeon).", "phonopy, phonon density of states from given force constants (8 atoms): 2 s on 4 vCPUs (Intel Xeon).", "phonopy, phonon dispersion from given force constants (8 atoms): 2 s on 4 vCPUs (Intel Xeon).", "Together these used 4.2 vCPU-hours."]}}